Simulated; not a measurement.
{"formula": "CuScSe2", "space_group": "C2/m", "property": "electric field gradients and quadrupole couplings", "method": {"name": "r²SCAN", "program": "dft", "known_error": "In our tests on 74 crystals, 83 quadrupole couplings of various elements lay typically 10% from the measured ones, and within 25% four times in five, though small ones can be far off."}, "notes": ["The gradients are for atoms at rest. Vzz is the tensor's principal value of largest size. A coupling is the size of eQVzz/h, for the isotope's tabulated quadrupole moment Q (Stone, IAEA, INDC(NDS)-0833, 2021). A site's number counts its element's sites in the structure's order.", "The remaining notes are on the crystal's structure and ground state.", "r²SCAN puts Cu's and Ag's filled d levels too high, so such a compound's gap is typically 0.6 to 1.1 eV too narrow, and can close."], "values": {"sites": {"Cu": {"Vzz_1e21_V_per_m2": 0.76, "asymmetry": 0.32, "Vzz_axis": "towards a neighbouring Se", "isotope": "63Cu", "quadrupole_coupling_size_MHz": 4.06, "highest_NQR_line_MHz": 2.06}, "Sc": {"Vzz_1e21_V_per_m2": 0.32, "asymmetry": 0.27, "isotope": "45Sc", "quadrupole_coupling_size_MHz": 1.68, "highest_NQR_line_MHz": 0.357}, "Se1": {"Vzz_1e21_V_per_m2": 10.5, "asymmetry": 0.6}, "Se2": {"Vzz_1e21_V_per_m2": -8.65, "asymmetry": 0.77}}}, "structure": {"cell": {"a": 14.279, "b": 3.897, "c": 6.72, "beta": 117.37}, "sites": [["Cu", "4i", 0.061, 0, 0.3972], ["Sc", "4i", 0.2572, 0, 0.2658], ["Se", "4i", 0.1302, 0, 0.8047], ["Se", "4i", 0.3734, 0, 0.7131]], "relaxed_in": "r²SCAN", "starting_structure": "a calculated one from the Materials Project"}, "ground_state": {"method": "r²SCAN", "program": "dft", "energy_above_hull_meV_per_atom": 0, "magnetic_order": "none"}, "notes_on_the_results": {"notes": ["By Löwdin's projections, Cu's d orbitals hold 9.80 electrons, and dxy + dx²−y² − (dxz + dyz)/2 − dz² is +0.01, with z along the axis of Vzz. These counts move charge from anions to cations, so they compare only between sites with like neighbours, and to about 0.03 electron. A positive imbalance makes Vzz more positive, but uneven p orbitals, which aren't counted, often outweigh it."]}, "run_times": {"this_property": ["r²SCAN single point with electric field gradients (8 atoms, 240 k-points): 16 s on 4 vCPUs (AMD EPYC).", "r²SCAN single point (8 atoms, 240 k-points): 17 s on 4 vCPUs (AMD EPYC).", "Together these used 2.2 vCPU-minutes."]}}